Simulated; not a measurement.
{"formula": "Zr2Mn3", "space_group": "Fdd2", "property": "orbital make-up of the electronic states", "method": {"name": "r²SCAN, with Löwdin's projections of the states", "program": "our DFT code", "known_error": "In our tests on 61 crystals, our DFT code and VASP agreed within 0.05 eV on a centre and 1 point on a share nine times in ten, but another choice of orbitals often changes a share by 10 to 60% of itself, and typically moves a centre by 0.1 eV, or by 0.3 for an early metal's d and 0.7 for a metal's p."}, "notes": ["Our DFT code projects the states on free atoms' orbitals, made orthogonal by Löwdin's method, and our own script averages over energy, so counts and shares are approximate.", "A shell's centre is the mean energy of the middle 80% of its filled states, over all its element's atoms, and its marks are the means around their 10% and 90% points. Its count includes its share of the bonds, so a formally empty shell has one too.", "Energies are from the Fermi level, and states are counted down to −12 eV, or −17 for Zr 4d. A shell may have gaps between its marks, so its centre is a mean and needn't be a level. Weight in a distant band can pull a mark far out, and the centre too.", "Densities of states are of both spins, and are converged to about 5%, except beside narrow peaks and in dips. Those at the Fermi level are averaged over about 0.1 eV, so beside a steep edge they take in its tail.", "The rest of the states lies in shells that aren't named, such as most elements' outer s, or in no orbital, as between the atoms. Most metals' empty p shells aren't projected on, so their neighbours' counts and shares take in part of that weight.", "The remaining notes are on the crystal's structure and ground state.", "r²SCAN can give a metal moments that are too large, or that the real one lacks, and can choose the wrong order.", "r²SCAN's large moments on Mn made several metals' volumes over 5% too large in our tests."], "caution": "The crystal's structure or ground state is in some doubt; see the notes after the results.", "structure": {"cell": {"a": 9.647, "b": 13.755, "c": 5.43}, "sites": [["Zr", "16b", 0.0723, 0.1953, 0], ["Mn", "8a", 0, 0, 0.1424], ["Mn", "16b", 0.0717, 0.1163, 0.5076]], "relaxed_in": "r²SCAN", "starting_structure": "a calculated one from the Alexandria database"}, "values": {"filled_shells": {"Zr 4d": {"electrons_per_atom": 3.2, "centre_eV": -1.86, "lower_mark_eV": -3.8, "upper_mark_eV": -0.4}, "Mn 3d": {"electrons_per_atom": 5.7, "centre_eV": -2.65, "lower_mark_eV": -3.9, "upper_mark_eV": -1.1}}, "states_at_the_fermi_level_per_eV_per_atom": 0.77, "mean_states_per_eV_per_atom_in_ranges_from_the_fermi_level": {"−1.5 to 0 eV": 0.88, "−0.3 to 0 eV": 0.6, "0 to 0.3 eV": 0.71, "0 to 1.5 eV": 1.06}, "shares_at_the_fermi_level_percent": {"Zr 4d": 45, "Mn 3d": 36, "the rest": 19}, "states_at_the_fermi_level_per_eV_per_atom_of_its_element": {"Zr 4d": 0.86, "Mn 3d": 0.47}}, "ground_state": {"method": "r²SCAN", "program": "our DFT code", "energy_above_hull_meV_per_atom": 108, "magnetic_order": "ferrimagnetic"}, "notes_on_the_results": {"notes": ["Within 1.5 eV of the Fermi level the density of states, per eV and atom and averaged over about 0.1 eV, is highest (1.43) at +1.30 eV. Within 1.5 eV of the Fermi level it is lowest (0.51) at −0.30 eV.", "The remaining notes are on the crystal's structure and ground state.", "The crystal's relaxation moved far from the starting structure."]}, "run_times": {"this_property": ["Our DFT code, r²SCAN single point with density of states (10 atoms, 8×8×8 k-mesh, 15×15×15 k-mesh for the density of states, spin-polarised): 2.0 min on 16 vCPUs (AMD EPYC)."]}}